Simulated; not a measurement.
{"formula": "W5SiB2", "space_group": "I4/mcm", "property": "Bader charges", "method": {"name": "r²SCAN, with Bader's analysis of the density", "program": "our DFT code", "known_error": "In our tests on over 100 crystals, our DFT code's and VASP's mean charges of an element differed by 0.01 e in the median, and by about 0.3 e at most, in perchlorates, where our DFT code's match a calculation with all the electrons."}, "notes": ["A Bader charge is not an oxidation state: in a salt it's usually smaller, and in an alloy it also counts how the atoms share the space.", "Our own script averages the atoms' charges, and gives any maximum of the density on a bond between two like atoms of a non-metal or metalloid to those atoms.", "Electrons between the atoms, as in an electride, count as an atom's unless the density has a maximum there.", "The values leave out spin–orbit coupling."], "structure": {"cell": {"a": 6.052, "c": 11.012}, "sites": [["W", "4c", 0, 0, 0], ["W", "16l", 0.1617, 0.6617, 0.1405], ["Si", "4a", 0, 0, 0.25], ["B", "8h", 0.3741, 0.8741, 0]], "relaxed_in": "r²SCAN", "starting_structure": "a calculated one from the Alexandria database"}, "values": {"mean_charges_e": {"W": 0.55, "Si": -0.73, "B": -1.01}, "mean_basin_volumes_Å3": {"W": 14.0, "Si": 13.2, "B": 8.9}}, "ground_state": {"method": "r²SCAN", "program": "our DFT code", "energy_above_hull_meV_per_atom": 0, "magnetic_order": "none"}, "run_times": {"this_property": ["Our DFT code, r²SCAN single point with Bader charges (16 atoms, 432 k-points): 62 s on 4 vCPUs (AMD EPYC)."]}}